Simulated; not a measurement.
{"film": "amorphous In–Zn oxide (In:Zn = 2:1)", "defect": "one added H", "method": "Plane-wave PAW DFT in VASP 6.6.1, with the potentials In_d, Ga_d_GW, Zn, O and H, at 450 eV, in a periodic amorphous cell of about 72 metal atoms, made self-consistent at the one k-point (¼, ¼, ¼). Each run begins with a rough one in PBEsol, which in a charged cell gives a BRMIX warning, as it starts from neutral atoms. Every run is a single point at a structure that r²SCAN relaxed in our DFT code, in a cell that a learned potential had quenched. A defect's structure is a minimum from a search about one site. It needn't be the lowest there, nor its charge the stable one. The cell has one defect for about 100 O, and a uniform background cancels any charge. Its O are matched to the perfect film's by the least movement, which also names any vacant site, and a distance from the defect is from the nearest of that site and its H. r²SCAN and LAK are meta-GGAs, and HSE06 is a screened hybrid. A quadrupole coupling, as NMR sees it, is C_Q = eQV_zz/h, where V_zz is the largest principal value in size of the electric field gradient at the nucleus, with the atoms at rest and no spin. η is that tensor's asymmetry, from 0 to 1, and near 1 the sign of C_Q means little. Q is 2.85783 for ²H, −25.58 for ¹⁷O, 772 for ¹¹⁵In, 107 for ⁷¹Ga and 122 for ⁶⁷Zn, in mb (Pyykkö, Mol. Phys. 116, 1328, 2018), the last good to 8%. The cores are frozen, so their polarisation is left out. The atoms described are any H, any hydroxyl's O, the nearest metal to any H on metal and, where electrons are trapped, the nearby metal or pair of metals whose spheres gain most s electrons in r²SCAN. Beside an H, those must also match the metals that hold the electrons in our DFT code. If that leaves no O or no metal, the most changed one is added, which is that within 4 Å whose 1s level the defect moves most, up or down. In, Ga and Zn count as bonded to O within 2.65, 2.35 and 2.5 Å, and to H within 2.45, 2.2 and 2.25, and H to O within 1.3.", "film's_making": "The film is modelled by 8 cubic, periodic and stoichiometric cells of 168 atoms, with no surface and no hydrogen of their own. A learned potential cooled each from a melt, at 30 K/ps from 1,900 to 700 K, at no pressure. Most compositions were cooled more slowly, but those like this one then tend to crystallise. r²SCAN relaxed the cells to zero pressure, though a cube keeps a shear stress of about 1 GPa, and aged them: it put a vacancy (neutral, and +2) or a proton at each O, or a hydride beside each metal atom, relaxed, undid that and relaxed again, and kept any form that was over 0.04 eV lower with no O–O or metal–metal bond. A wider search can still find lower ones. A sputtered or ALD film isn't made so, and its structure may differ.", "known_errors": "Against PySCF's r²SCAN with all electrons in 11 small molecules, the gradients at In, Ga and Zn were on average 10 to 12% too small with the usual potentials, and 2 to 4% with semicore ones, which free the next s and p shells. With either they were about 4% too small at O, and 3% too large at H. In four cells of amorphous InGaZnO₄, semicore potentials raised In's by 10%, Ga's by 9% and Zn's by 4%. No value here is corrected for that. In five defects' cells with the usual potentials, a cutoff of 600 eV or four k-points moved an element's in r²SCAN by under 1% on average. No larger cell was tried, and no second code has repeated a film.", "lab_check": "Against seven measured couplings of Zn, Ga and O in crystalline oxides and hydroxides, r²SCAN's median miss was 20%, which misses our bar of 15%, LAK's 20% and HSE06's 18%. r²SCAN's were 20 to 26% too small at three Ga, 43% at the one Zn, and up to 17% too large at three O. With semicore potentials, which we tried afterwards, its median miss was 18%. We found none at In or H, or in a film.", "series": "Quadrupole couplings: added H atoms in amorphous In–Zn oxide (In:Zn = 2:1)", "cell": {"name": "cell 1, site 102", "atoms_with_no_defect": "In48 Zn24 O96", "side_Å": 13.05, "film's_density_g/cm³": 6.48}, "charge": "−1", "hydrogen_is": "H on metal", "atoms_within_4_Å_of_the_defect_or_described_below,_by_their_numbers_in_this_cell,_xyz_in_Å": "H 168: 0.00 0.00 0.00; In 16: -0.43 -1.43 1.19; In 12: 1.60 1.16 0.70; O 152: 1.37 -0.50 2.10; O 94: 0.02 -2.83 -0.61; O 114: 1.75 2.01 -1.30; O 124: 0.37 2.28 2.07; O 102: -1.29 2.81 -0.36; O 135: -2.26 -0.86 -2.05; O 163: -1.37 -0.48 2.88; O 122: -3.23 0.22 0.60; O 76: 3.41 0.05 -0.14; O 85: -2.25 -2.55 0.90; In 42: -0.84 -2.38 -2.55; In 10: 0.11 0.94 3.62; In 28: -3.18 1.95 -0.39; In 8: -3.50 -1.50 -0.46; In 4: 3.14 0.77 -2.21; Zn 52: -2.95 0.66 2.52", "about_this_form": ["This form came from a search for H on metal, which usually isn't the lowest at this charge: in r²SCAN a hydroxyl beside a metal–metal bond is often lower."], "nuclei": [{"nucleus": "²H of atom 168", "is": "an H on metal", "neighbours_(and_how_many_O_each_metal_has)": "In at 1.91 Å (5 O), In at 2.09 Å (5 O); nearest O at 2.55 and 2.90 Å", "C_Q_MHz": {"r²SCAN": 0.033, "LAK": 0.035, "HSE06": 0.035}, "η": {"r²SCAN": 0.62, "LAK": 0.62, "HSE06": 0.6}}, {"nucleus": "¹⁷O of atom 152", "is": "the most changed O within 4 Å", "neighbours_(and_how_many_O_each_metal_has)": "Zn at 1.93 Å (4 O), In at 2.18 Å (5 O), In at 2.22 Å (5 O), In at 2.44 Å (6 O)", "from_the_defect_Å": 2.55, "in_the_perfect_film": "Zn at 1.99 Å (4 O), In at 2.10 Å (5 O), In at 2.15 Å (5 O)", "moved_from_there_Å": 0.58, "in_the_perfect_film_in_r²SCAN": {"C_Q_MHz": 5.37, "η": 0.13}, "C_Q_MHz": {"r²SCAN": -3.0, "LAK": -2.72, "HSE06": -3.14}, "η": {"r²SCAN": 0.82, "LAK": 0.84, "HSE06": 0.8}}, {"nucleus": "¹¹⁵In of atom 16", "is": "the nearest metal to an H on metal", "neighbours": "O at 2.15, 2.15, 2.22, 2.33 and 2.44 Å; H at 1.91 Å; nearest metal Zn at 3.16 Å", "from_the_defect_Å": 1.91, "in_the_perfect_film": "O at 2.07, 2.10, 2.13, 2.24 and 2.31 Å; nearest metal Zn at 2.95 Å", "moved_from_there_Å": 0.3, "in_the_perfect_film_in_r²SCAN": {"C_Q_MHz": 378, "η": 0.67}, "C_Q_MHz": {"r²SCAN": 249, "LAK": 244, "HSE06": 261}, "η": {"r²SCAN": 0.39, "LAK": 0.41, "HSE06": 0.39}}], "other_atoms_within_4_Å": {"columns": "the atom (and its neighbours), its distance from the defect in Å, C_Q in MHz in the perfect film in r²SCAN, the same here in r²SCAN, LAK and HSE06, and η here in r²SCAN", "rows": ["In 12 (5 O and 1 H, was 5 O) 2.09 -183 -137 -134 -147 0.36", "O 94 (In3Zn) 2.89 3.32 -2.85 -2.70 -2.96 1.00", "O 114 (In2Zn) 2.97 4.99 4.95 4.67 5.15 0.52", "O 124 (In3) 3.10 4.98 3.83 3.51 4.10 0.42", "O 102 (In3) 3.11 -4.24 4.68 4.28 4.97 0.81", "O 135 (In3) 3.17 5.03 5.12 4.75 5.34 0.68", "O 163 (In3Zn) 3.23 1.53 1.20 1.10 1.21 0.40", "O 122 (In2Zn) 3.29 4.65 5.36 4.91 5.62 0.27", "O 76 (In4) 3.41 2.41 2.39 2.25 2.44 0.57", "O 85 (In4) 3.52 -1.65 1.16 1.06 1.24 0.89", "In 42 (5 O) 3.59 262 252 248 269 0.39", "In 10 (6 O) 3.74 193 217 215 228 0.90", "In 28 (5 O) 3.75 -253 -294 -290 -312 0.34", "In 8 (5 O) 3.84 298 250 248 261 0.29", "In 4 (5 O) 3.92 279 276 270 293 0.90", "Zn 52 (5 O) 3.93 10.0 -10.4 -10.6 -10.6 0.96"]}, "run_times": ["r²SCAN ground state, with core levels and field gradients, in VASP, 2 runs (168 to 169 atoms): 631 to 677 s each on 16 vCPUs (AMD EPYC, Intel Xeon).", "LAK ground state, with core levels and field gradients, in VASP (169 atoms): 640 s on 16 vCPUs (Intel Xeon).", "HSE06 ground state, with core levels and field gradients, in VASP (169 atoms): 3,085 s on 16 vCPUs (AMD EPYC)."]}